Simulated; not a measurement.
{"formula": "Y2Pd4Pt2B", "space_group": "P4/mmm", "property": "relaxed structure and formation energy", "method": {"name": "r²SCAN", "program": "our DFT code", "known_error": "On alloys and other crystals with few anions or none in our tests, it missed measured formation enthalpies by 0.05 eV per atom and volumes by 1.5% on average. Its competing phases and elements may have used any of our builds. Put on one zero, their energies agreed within 0.13 meV per atom in nine of ten, but about one magnetic run in fifty ended in another state."}, "notes": ["A learned potential took the relaxation's first steps, and DFT finished it. No distortion of lower symmetry was looked for, except any that an order of spins or orbitals brings, so the crystal may be unstable against one.", "The values with spin–orbit coupling rest on a further run, with no atom moved. All the others leave it out. In our tests on six compounds, our DFT code and VASP differed by 0.01 eV per atom on average in the coupling's effect on the formation energy.", "The hull is built from a list of measured and predicted phases of these elements, in the same method. Most of those were relaxed by a learned potential and then loosely by DFT, which in a few left the potential's cell as it was.", "In our tests the cohesive energies of 22 transition metals missed by 0.4 eV per atom on average, and a compound carries its elements' errors in proportion.", "The states at the Fermi level are averaged over about 0.1 eV.", "A label such as Pd1 counts that element's sites, in the structure's order."], "values": {"formation_energy_eV_per_atom": -0.897, "energy_above_hull_meV_per_atom": 56, "cohesive_energy_eV_per_atom": 5.59, "band_gap_eV": 0.0, "states_at_fermi_level_per_eV_per_atom": 0.32, "unenhanced_sommerfeld_coefficient_mJ_per_K2_per_mol_of_atoms": 0.75, "density_g_per_cm3": 11.34, "volume_Å3_per_atom": 16.35, "magnetic_order": "none", "formation_energy_with_spin_orbit_eV_per_atom": -0.88, "band_gap_with_spin_orbit_eV": 0.0, "states_at_fermi_level_with_spin_orbit_per_eV_per_atom": 0.33, "dimensions_of_bonding": 3, "is_polar": false, "nearest_neighbours_Å": {"Pt–B": 2.08, "Pd–B": 2.14, "Y–Pd": 2.88}, "neighbours": {"Y": "8 Pd (4 at 2.88 and 4 at 2.99 Å) and 4 Pt at 3.02 Å [cuboctahedron]", "Pd1": "4 Y at 2.88 Å, 4 Pt at 2.89 Å and 4 Pd at 3.02 Å [cuboctahedron]", "Pd2": "2 B at 2.14 Å (180° apart), 4 Pt at 2.98 Å, 4 Y at 2.99 Å and 4 Pd at 3.02 Å", "Pt": "1 B at 2.08 Å, 8 Pd (4 at 2.89 and 4 at 2.98 Å) and 4 Y at 3.02 Å", "B": "2 Pt at 2.08 Å and 4 Pd at 2.14 Å [BPt₂Pd₄ octahedron]"}, "shortest_distances_of_other_pairs_Å": {"Y–Y": 3.87, "Pt–Pt": 3.91}, "lowest_mixture_of_other_formulas": [{"formula": "Y2Pd6B", "space_group": "R-3m", "share_of_atoms": 0.5, "formation_energy_eV_per_atom": -0.847, "structure_is_from": "Alexandria"}, {"formula": "Y2Pd2Pt4B", "space_group": "I4/mmm", "share_of_atoms": 0.5, "formation_energy_eV_per_atom": -1.02, "structure_is_from": "Alexandria"}], "energy_above_that_mixture_meV_per_atom": 36}, "structure": {"cell": {"a": 4.271, "c": 8.065}, "sites": [["Y", "2g", 0, 0, 0.26], ["Pd", "2e", 0, 0.5, 0.5], ["Pd", "2f", 0, 0.5, 0], ["Pt", "2h", 0.5, 0.5, 0.2578], ["B", "1c", 0.5, 0.5, 0]], "relaxed_in": "r²SCAN", "before_relaxation": {"source": "a calculated one, made by putting other elements into a structure from the Materials Project or the Crystallography Open Database and relaxing it with the learned potential PET-OMat", "space_group": "P4/mmm", "cell": {"a": 4.302, "c": 8.095}, "sites": [["Y", "2g", 0, 0, 0.2595], ["Pd", "2e", 0, 0.5, 0.5], ["Pd", "2f", 0, 0.5, 0], ["Pt", "2h", 0.5, 0.5, 0.2576], ["B", "1c", 0.5, 0.5, 0]]}}, "notes_on_the_results": {"notes": ["The formation energy is relative to hcp Y (ferromagnetic in r²SCAN, unlike the real metal; the moments lower that metal by about 40 meV per Y atom), fcc Pd (ferromagnetic in r²SCAN, unlike the real metal; the moments lower that metal by about 10 meV per Pd atom), fcc Pt and α-rhombohedral B.", "The crystal lies 56 meV per atom above another structure of this formula, one from Alexandria in space group I4/mmm. That structure has a formation energy of −0.953 eV per atom and 16.2 Å³ per atom, and is listed with 9 atoms in its primitive cell. On its own mesh of k-points, that structure's gap is zero in r²SCAN.", "No lower state came from starting with parallel spins."]}, "run_times": {"relaxation_and_ground_state": ["The learned potential PET-MAD, first guess at the structure, which DFT may not use (9 atoms): 12 s on 4 vCPUs (AMD EPYC).", "Our DFT code, r²SCAN single point, 5 runs (9 atoms): from 8 s (192 k-points, light settings) to 16 s (576 k-points) on 4 vCPUs (AMD EPYC), summing to 57 s.", "Our DFT code, r²SCAN relaxation (9 atoms, 294 k-points, 5 steps): 17 s on 4 vCPUs (AMD EPYC).", "Our DFT code, r²SCAN single point with band energies (9 atoms, 294 k-points, bands at 158 k-points): 9 s on 16 vCPUs (AMD EPYC).", "Our DFT code, r²SCAN single point with density of states (9 atoms, 128 k-points, 1,024-point k-mesh for the density of states): 17 s on 4 vCPUs (AMD EPYC).", "Our DFT code, r²SCAN+SOC single point with density of states (9 atoms, 128 k-points, 1,024-point k-mesh for the density of states): 20 s on 16 vCPUs (AMD EPYC).", "Together these used 15 vCPU-minutes."]}}